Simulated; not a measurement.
{"formula": "CaLa3S4", "space_group": "Pm-3m", "property": "relaxed structure and formation energy", "method": {"name": "r²SCAN+rVV10", "program": "dft"}, "notes": ["A learned potential took the relaxation's first steps, and DFT finished it. No distortion of lower symmetry was looked for, except any that an order of spins or orbitals brings, so the crystal may be unstable against one.", "The hull is built from a list of measured and predicted phases of these elements, in the same method. Most of those were relaxed by a learned potential and then loosely by DFT, which in a few left the potential's cell as it was.", "The states at the Fermi level are averaged over about 0.1 eV.", "A label such as S1 counts that element's sites, in the structure's order.", "The formation energy is relative to fcc Ca, double hcp La and orthorhombic S₈.", "Our list of phases has no other structure of this formula, so none was compared."], "structure": {"cell": {"a": 5.831}, "sites": [["Ca", "1a", 0, 0, 0], ["La", "3c", 0, 0.5, 0.5], ["S", "1b", 0.5, 0.5, 0.5], ["S", "3d", 0.5, 0, 0]], "relaxed_in": "r²SCAN+rVV10", "before_relaxation": {"source": "a calculated one from the Alexandria database", "space_group": "Pm-3m", "cell": {"a": 5.848}, "sites": [["Ca", "1a", 0, 0, 0], ["La", "3c", 0, 0.5, 0.5], ["S", "1b", 0.5, 0.5, 0.5], ["S", "3d", 0.5, 0, 0]]}}, "values": {"formation_energy_eV_per_atom": -2.433, "energy_above_hull_meV_per_atom": 38, "cohesive_energy_eV_per_atom": 5.83, "band_gap_eV": 0.0, "states_at_fermi_level_per_eV_per_atom": 0.42, "unenhanced_sommerfeld_coefficient_mJ_per_K2_per_mol_of_atoms": 1.0, "density_g_per_cm3": 4.9, "volume_Å3_per_atom": 24.78, "magnetic_order": "none", "dimensions_of_bonding": 3, "is_polar": false, "nearest_neighbours_Å": {"Ca–S": 2.92, "La–S": 2.92}, "neighbours": {"Ca": "6 S at 2.92 Å [CaS₆ octahedron]", "La": "6 S at 2.92 Å [LaS₆ octahedron]", "S1": "6 La at 2.92 Å", "S2": "2 Ca at 2.92 Å and 4 La at 2.92 Å"}, "lowest_mixture_of_other_formulas": [{"formula": "LaS", "space_group": "Fm-3m", "share_of_atoms": 0.75, "formation_energy_eV_per_atom": -2.466, "structure_is_from": "the Materials Project"}, {"formula": "CaS", "space_group": "Fm-3m", "share_of_atoms": 0.25, "formation_energy_eV_per_atom": -2.485, "structure_is_from": "the Materials Project"}], "energy_above_that_mixture_meV_per_atom": 38}, "notes_on_the_results": {"notes": ["Through its 6 S, Ca shares edges with 12 La, and corners with 6 Ca (Ca–S–Ca 180°). Through its 6 S, La shares edges with 4 Ca and 8 La, and corners with 6 La (La–S–La 180°).", "No lower state came from starting with parallel or opposed spins."], "on_the_method": {"known_error": "On compounds with a large volume per atom in our tests, it missed measured formation enthalpies by 0.06 eV per atom and volumes by 1.7% on average. Its competing phases and elements may have used any of our builds. Put on one zero, their energies agreed within 0.13 meV per atom in nine of ten, but about one magnetic run in fifty ended in another state."}}, "run_times": {"relaxation_and_ground_state": ["The learned potential PET-MAD, first guess at the structure, which DFT may not use (8 atoms): 8 s on 4 vCPUs (Intel Xeon).", "r²SCAN+rVV10 single point, 7 runs (8 atoms): from 8 s (54 k-points, spin-polarised) to 16 s (256 k-points, spin-polarised, light settings) on 4 vCPUs (Intel Xeon), summing to 79 s.", "r²SCAN+rVV10 single point, 3 runs (16 atoms, 128 k-points, spin-polarised, light settings): 11 to 14 s each on 16 vCPUs, summing to 37 s.", "r²SCAN+rVV10 relaxation (8 atoms, 256 k-points, 4 steps): 10 s on 4 vCPUs (Intel Xeon).", "r²SCAN+rVV10 single point with band energies (8 atoms, 256 k-points, bands at 72 k-points): 16 s on 4 vCPUs (Intel Xeon).", "Together these used 17 vCPU-minutes."]}}